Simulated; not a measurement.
{"material": "amorphous Fe₄₆Co₃₅Hf₁₀Zr₉", "nominal_atomic_percent": {"Co": 35.0, "Fe": 46.0, "Hf": 10.0, "Zr": 9.0}, "how_its_cells_were_made": "The learned potential PET-OMat-S 1.0 cooled 4 melts of about 100 atoms (starting temperature 1800 to 2000 K) at 14 to 15 K/ps, with its pressure corrected to DFT's, to 45% of their starting temperature, and then to 300 K in a few ps. VASP, in r²SCAN at one k-point, with collinear spin from a ferromagnetic start, then relaxed each glass's atoms and volume at 0 K. So fast a quench leaves more disorder than a real glass has, and the composition may really crystallise or unmix.", "cell": "Number 2 of 4. One cell's values scatter about the glass's.", "atoms_in_the_cell": {"Co": 36, "Fe": 47, "Hf": 10, "Zr": 9}, "structure": {"method": "A learned potential's quench, relaxed in r²SCAN by VASP.", "cubic_cell_side_angstrom": 11.116, "positions_angstrom": {"Co": [[10.21, 0.78, 0.93], [3.39, 6.66, 1.16], [6.8, 1.49, 6.24], [9.65, 7.57, 0.12], [10.13, 6.59, 4.2], [1.77, 3.42, 10.78], [1.02, 10.82, 4.84], [2.87, 0.88, 3.92], [8.45, 8.74, 4.02], [7.28, 10.81, 3.18], [5.71, 8.11, 4.77], [2.61, 0.21, 8.55], [1.21, 8.32, 4.81], [9.51, 1.46, 3.09], [1.99, 9.71, 3.11], [1.45, 2.56, 8.77], [6.54, 8.54, 2.7], [3.25, 5.32, 3.08], [10.52, 8.22, 2.55], [8.49, 6.98, 2.29], [10.59, 0.64, 6.11], [0.87, 0.72, 2.5], [6.09, 3.4, 2.02], [4.7, 3.44, 3.91], [6.14, 0.42, 10.02], [3.41, 9.17, 8.25], [5.29, 8.61, 6.94], [0.44, 9.76, 1.19], [2.92, 5.58, 10.07], [7.86, 6.93, 9.54], [2.55, 3.69, 4.9], [4.15, 4.32, 0.57], [0.17, 4.33, 5.33], [4.9, 8.45, 1.02], [2.62, 9.01, 1.04], [9.03, 2.52, 5.34]], "Fe": [[1.66, 7.23, 8.76], [10.39, 7.92, 9.03], [10.99, 3.18, 1.38], [5.9, 10.56, 1.06], [8.41, 3.27, 9.37], [7.14, 10.63, 7.76], [4.22, 6.79, 8.27], [10.18, 9.01, 5.49], [4.7, 10.05, 3.23], [1.58, 9.45, 9.93], [2.72, 7.5, 6.53], [7.7, 3.59, 7.02], [8.37, 9.18, 9.59], [3.45, 7.94, 10.26], [9.49, 10.13, 7.69], [4.71, 1.68, 0.48], [5.31, 6.22, 10.67], [5.24, 1.24, 2.74], [3.96, 10.6, 10.36], [10.52, 5.91, 1.59], [10.28, 10.42, 3.45], [8.52, 11.01, 5.36], [6.13, 3.46, 10.72], [8.92, 5.45, 8.23], [0.37, 2.24, 4.2], [8.97, 5.11, 5.77], [0.73, 4.64, 3.19], [1.66, 5.15, 1.08], [0.06, 0.71, 8.46], [1.41, 7.11, 2.64], [7.19, 1.91, 3.96], [7.12, 7.71, 0.49], [6.48, 2.13, 8.55], [4.83, 0.3, 7.65], [10.49, 10.22, 10.18], [4.92, 3.19, 6.67], [8.8, 1.39, 7.57], [6.73, 4.12, 4.87], [1.87, 6.03, 4.85], [3.33, 0.06, 1.67], [3.68, 7.79, 3.45], [4.73, 1.35, 5.18], [8.53, 0.54, 9.77], [0.95, 7.44, 0.12], [6.21, 10.37, 5.37], [10.42, 2.24, 10.23], [7.53, 6.53, 4.45]], "Hf": [[2.18, 1.64, 6.48], [1.56, 0.84, 10.98], [5.83, 8.82, 9.46], [3.92, 2.55, 9.25], [6.18, 5.02, 8.48], [2.39, 4.74, 7.43], [0.02, 5.19, 9.91], [0.98, 9.58, 7.29], [8.99, 4.19, 3.25], [3.49, 9.94, 5.55]], "Zr": [[7.77, 1.81, 1.09], [8.66, 9.81, 1.2], [7.89, 7.94, 6.82], [10.57, 3.34, 7.44], [4.73, 5.86, 5.53], [8.19, 5.07, 0.23], [5.84, 5.89, 2.41], [2.66, 2.78, 2.22], [11.05, 6.62, 6.76]]}}, "density": {"method": "The volume that VASP's r²SCAN gave after the learned potential's quench.", "known_error": "Against 31 measured amorphous metals it was 3% high on average, and its root-mean-square error in a change was 9%.", "g_per_cm3": 8.89}}